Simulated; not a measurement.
{"material": "amorphous Si₆₆Ba₃₄ oxide", "nominal_atomic_percent": {"Ba": 12.78, "O": 62.41, "Si": 24.81}, "how_its_cells_were_made": "The learned potential PET-MAD-S 1.6 cooled 6 melts of about 101 atoms (starting temperature 4000 to 4400 K) at 88 to 96 K/ps, with its pressure corrected to DFT's, to 45% of their starting temperature, and then to 300 K in a few ps. VASP, in r²SCAN+rVV10 without spin, then relaxed each glass's atoms and volume at 0 K. Springs kept the hot anions from pairing. So fast a quench leaves more disorder than a real glass has, and the composition may really crystallise or unmix.", "cell": "Number 6 of 6. One cell's values scatter about the glass's.", "atoms_in_the_cell": {"Ba": 12, "O": 62, "Si": 25}, "structure": {"method": "A learned potential's quench, last relaxed in r²SCAN+rVV10 by our DFT code.", "cubic_cell_side_angstrom": 11.483, "positions_angstrom": {"Ba": [[3.9, 10.17, 3.63], [7.8, 6.5, 3.32], [10.45, 1.31, 6.36], [4.01, 6.96, 0.7], [8.54, 10.34, 3.93], [0.34, 4.82, 11.42], [0.1, 8.44, 2.23], [6.21, 1.04, 6.63], [4.86, 1.98, 0.62], [9.34, 11.47, 10.87], [4.11, 4.31, 8.97], [2.29, 6.36, 5.57]], "O": [[11.08, 10.58, 4.93], [9.03, 9.5, 8.86], [4.31, 3.77, 2.88], [1.82, 6.94, 10.53], [2.51, 0.11, 0.65], [1.63, 8.86, 4.31], [8.62, 8.44, 1.94], [1.1, 3.18, 9.33], [9.9, 7.68, 4.24], [2.11, 4.94, 7.64], [5.78, 11.28, 1.72], [0.06, 8.32, 6.29], [4.18, 9.06, 6.42], [4.08, 0.83, 5.05], [4.46, 9.88, 11.39], [2.54, 9.09, 1.53], [7.11, 2.74, 2.12], [1.32, 1.48, 2.4], [1.81, 10.3, 6.5], [2.96, 6.1, 2.9], [8.64, 3.94, 3.73], [3.77, 3.42, 5.45], [6.38, 3.3, 7.85], [2.65, 4.3, 0.89], [11.26, 5.27, 8.74], [5.48, 4.87, 11.45], [1.6, 1.83, 5.01], [10.6, 5.17, 2.32], [10.64, 1.27, 9.1], [1.76, 3.89, 3.41], [0.54, 1.7, 11.36], [9.3, 6.87, 8.86], [10.08, 6.21, 6.46], [11.43, 8.44, 9.32], [0.0, 3.49, 6.81], [7.14, 9.58, 0.03], [8.89, 8.64, 6.38], [6.23, 2.95, 4.55], [8.41, 11.2, 6.96], [11.36, 10.98, 1.2], [4.49, 6.15, 7.08], [3.02, 1.81, 7.3], [6.66, 9.28, 7.55], [2.43, 8.44, 8.28], [8.1, 4.48, 0.24], [9.63, 2.83, 1.51], [9.47, 8.31, 11.06], [6.14, 7.62, 5.49], [8.91, 4.36, 8.03], [5.61, 8.62, 1.97], [5.4, 5.37, 4.69], [8.23, 1.36, 4.33], [7.73, 1.86, 11.24], [1.95, 9.61, 10.49], [10.95, 2.78, 3.76], [1.71, 0.63, 9.22], [4.19, 1.66, 9.62], [3.75, 10.9, 8.19], [7.25, 6.89, 0.13], [7.11, 5.6, 6.74], [6.2, 10.18, 5.11], [6.95, 5.39, 9.4]], "Si": [[5.81, 9.07, 6.16], [1.05, 2.48, 3.64], [0.74, 9.59, 5.43], [0.57, 1.67, 9.7], [4.9, 3.86, 4.38], [2.89, 4.57, 2.44], [8.13, 2.94, 0.82], [2.86, 10.02, 0.28], [9.86, 8.23, 9.48], [5.76, 9.87, 0.97], [10.12, 7.71, 5.81], [3.1, 1.9, 5.68], [1.55, 8.26, 9.67], [10.04, 3.78, 2.83], [5.72, 6.16, 6.13], [9.9, 5.64, 7.96], [0.79, 4.16, 7.98], [3.01, 9.68, 7.4], [7.59, 2.64, 3.69], [8.25, 9.71, 7.43], [7.3, 4.57, 8.01], [8.06, 8.29, 0.46], [6.92, 5.38, 11.02], [0.98, 0.63, 1.05], [3.2, 0.89, 8.66]]}}, "density": {"method": "The volume that VASP's r²SCAN+rVV10 gave after the learned potential's quench.", "known_error": "It was 4% from the measured density (root mean square) in 45 oxide glasses and dense films.", "g_per_cm3": 3.66}, "thermal_conductivity": {"method": "Calculated by the harmonic theory of Allen and Feldman, in r²SCAN+rVV10 without spin, by our plane-wave PAW DFT code. That relaxed the cell's atoms again at its volume, to 0.003 eV/Å, and found its force constants by perturbation theory, at 500 eV and Γ. They were interpolated to 4×4×4 wavevectors, with the long-ranged forces of the Born charges. A mode's diffusivity sums its couplings to the others by the heat flux, and we gave that sum's delta function a Gaussian's standard deviation of 1.3 meV, which is four spacings of the lower half of the modes. The modes have Bose–Einstein statistics, and the structure is frozen at every temperature. Anharmonicity, the long free paths of sound waves, any electrons' heat and a film's interfaces are left out.", "known_error": "It usually reads low, and it failed its check on films. For about 55 bulk oxide glasses at room temperature, it gave a median 0.8 of the measured value, and 0.65 to 1.1 for eight in ten. About a quarter of those were measured as diffusivities, which we multiplied by our own heat capacities. For 19 oxide and nitride films the median was 0.8 too, but that range was 0.5 to 1.6, and it predicted the changes between one laboratory's films no better than assuming none. In–Zn and In–Ga–Zn oxides read 0.45 to 0.75, and no oxide of Hf or Zr could be checked. Other temperatures are nearly unchecked, and the cold values can be much lower still, as Si₃N₄'s was at 100 K.", "at_300_k_w_per_m_k": 0.594, "along_x_y_and_z_at_300_k_w_per_m_k": [0.696, 0.547, 0.54], "by_temperature_w_per_m_k": {"100 K": 0.327, "150 K": 0.427, "200 K": 0.5, "250 K": 0.553, "300 K": 0.594, "400 K": 0.652, "500 K": 0.688, "600 K": 0.712}}, "dielectric_response": {"method": "Perturbation theory in r²SCAN+rVV10 by our DFT code, on a shifted 2×2×2 mesh, with the ions' part from the harmonic modes at Γ. One soft mode can dominate that part in a cell.", "known_error": "These weren't themselves checked against measurements. In 356 oxide cells both constants were a median 2% above those of a method in VASP, whose static constant erred by about 25% against measured oxides. That one was 1.6 to 1.8 times too high for five of nine films with much La or Zr, and only 0.4 to 0.6 of the four highest measured constants, those of Nb₂O₅, SrTa₂O₆, LaLuO₃ and a bismuth borate.", "electronic_dielectric_constant": 2.63, "static_dielectric_constant": 8.56, "mean_born_charges_e": {"Ba": 2.62, "O": -1.77, "Si": 3.12}}, "run_times": ["r²SCAN+rVV10 relaxation, perturbation theory with a field and Allen–Feldman sums in our DFT code (99 atoms): 460 s on 16 vCPUs (AMD EPYC)."]}